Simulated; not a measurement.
{"formula": "Ba2IrOs3O12", "space_group": "C2", "property": "relaxed structure and formation energy", "method": {"name": "r²SCAN", "program": "our DFT code", "known_error": "On oxides and halides in our tests, it missed measured formation enthalpies by 0.07 eV per atom and volumes by 1% on average. Its competing phases and elements may have used any of our builds. Put on one zero, their energies agreed within 0.13 meV per atom in nine of ten, but about one magnetic run in fifty ended in another state."}, "notes": ["The hull is built from a list of measured and predicted phases of these elements, in the same method. Most of those were relaxed by a learned potential and then loosely by DFT, which in a few left the potential's cell as it was.", "In our tests the cohesive energies of 22 transition metals missed by 0.4 eV per atom on average, and a compound carries its elements' errors in proportion.", "A label such as Os1 counts that element's sites, in the structure's order.", "The formation energy is relative to bcc Ba, fcc Ir, hcp Os and O₂ molecules.", "Our list of phases has no other structure of this formula, so none was compared.", "Without a U, r²SCAN can turn an insulating oxide or halide with moments into a metal.", "The magnetic orders were compared without spin–orbit coupling, which is strong on Os, and can change which is lowest.", "r²SCAN can give a metal moments that are too large, or that the real one lacks, and can choose the wrong order."], "caution": "Some of these results are doubtful; see the notes after them.", "structure": {"cell": {"a": 12.191, "b": 7.228, "c": 7.182, "beta": 125.03}, "sites": [["Ba", "4c", 0.1102, 0, 0.3557], ["Ir", "2a", 0, 0.5927, 0], ["Os", "2b", 0, 0.5962, 0.5], ["Os", "4c", 0.2473, 0.3479, 0.0017], ["O", "4c", 0.0848, 0.612, 0.3376], ["O", "4c", 0.1167, 0.8051, 0.6764], ["O", "4c", 0.1205, 0.8025, 0.0605], ["O", "4c", 0.1217, 0.4155, 0.6969], ["O", "4c", 0.1243, 0.3895, 0.0764], ["O", "4c", 0.1833, 0.0974, 0.926]], "relaxed_in": "r²SCAN", "before_relaxation": {"source": "a calculated one from the Alexandria database", "space_group": "R-3m", "cell": {"a": 7.251, "c": 17.238}, "sites": [["Ba", "6c", 0, 0, 0.3641], ["Ir", "3a", 0, 0, 0], ["Os", "9d", 0.5, 0, 0.5], ["O", "18h", 0.1283, 0.8717, 0.1823], ["O", "18h", 0.1422, 0.8578, 0.9446]]}}, "values": {"formation_energy_eV_per_atom": -1.591, "energy_above_hull_meV_per_atom": 56, "cohesive_energy_eV_per_atom": 5.46, "band_gap_eV": 0.0, "states_at_fermi_level_per_eV_per_atom": 0.13, "unenhanced_sommerfeld_coefficient_mJ_per_K2_per_mol_of_atoms": 0.3, "density_g_per_cm3": 7.88, "volume_Å3_per_atom": 14.39, "magnetic_order": "antiferromagnetic", "kind_of_order_is_decided_in_this_method": true, "net_moment_μB_per_formula_unit": 0.0, "formation_energy_with_spin_orbit_eV_per_atom": -1.602, "band_gap_with_spin_orbit_eV": 0.0, "states_at_fermi_level_with_spin_orbit_per_eV_per_atom": 0.16, "dimensions_of_bonding": 3, "is_polar": true, "nearest_neighbours_Å": {"Os–O": 1.87, "Ir–O": 1.95, "Ba–O": 2.62}, "neighbours": {"Ba": "10 O at 2.62 to 3.55 Å [3 more O at 3.73 to 3.83 Å]", "Ir": "6 O (2 at 1.95, 2 at 1.98 and 2 at 2.02 Å) [IrO₆ octahedron, angles 80 to 100°]", "Os1 and Os2": "6 O at 1.87 to 1.96 Å [OsO₆ octahedron, angles 79 to 97°]", "O1": "1 Os at 1.96 Å, 1 Ir at 2.02 Å (Os–O–Ir 129°) and 2 Ba at 2.82 and 3.15 Å", "O2": "2 Os at 1.95 and 1.96 Å (134° apart) and 2 Ba at 2.66 and 2.99 Å", "O3": "1 Os at 1.93 Å, 1 Ir at 1.98 Å (Os–O–Ir 134°) and 2 Ba at 2.62 and 3.04 Å", "O4": "2 Os at 1.87 and 1.88 Å (146° apart)", "O5": "1 Os at 1.88 Å, 1 Ir at 1.95 Å (Os–O–Ir 131°) and 2 Ba at 3.52 and 3.55 Å", "O6": "2 Os at 1.92 and 1.93 Å (139° apart) and 1 Ba at 3.01 Å"}, "shortest_distances_of_other_pairs_Å": {"Ir–Os": 3.49, "Os–Os": 3.58, "Ba–Os": 3.61, "Ba–Ir": 3.61}, "lowest_mixture_of_other_formulas": [{"formula": "BaOs2O6", "space_group": "P-1", "share_of_atoms": 0.667, "formation_energy_eV_per_atom": -1.703, "structure_is_by_analogy": true}, {"formula": "IrO2", "space_group": "P4_2/mnm", "share_of_atoms": 0.167, "formation_energy_eV_per_atom": -0.949, "structure_is_from": "the Materials Project"}, {"formula": "Ba2OsO6", "space_group": "P-3m1", "share_of_atoms": 0.167, "formation_energy_eV_per_atom": -2.123, "structure_is_from": "our own calculations"}], "energy_above_that_mixture_meV_per_atom": 56}, "notes_on_the_results": {"notes": ["A learned potential took the first steps in at least one of the crystal's relaxations, and DFT finished the one that gave this structure. No distortion of lower symmetry was looked for, except any that an order of spins or orbitals brings, so the crystal may be unstable against one.", "The values with spin–orbit coupling rest on a further run, with no atom moved and the spins started along c. All the others leave it out. In our tests on six compounds, our DFT code and VASP differed by 0.01 eV per atom on average in the coupling's effect on the formation energy. The coupling's change in the states at the Fermi level is only rough, above all near a band's edge, since its tetrahedra aren't corrected for the bands' curvature.", "The states at the Fermi level are averaged over about 0.1 eV. Its bands overlap so little that this average may be what gives it most of them, so they and the Sommerfeld coefficient are only rough.", "The crystal's relaxation began in space group R-3m with 18 atoms in the primitive cell, and didn't keep that symmetry.", "Through its 10 O, Ba shares faces with 1 Ir and 2 Os, edges with 4 Ba, 1 Ir and 3 Os, and corners with 1 Ir and 2 Os. Through its 6 O, Ir shares faces with 2 Ba, edges with 2 Ba, and corners with 2 Ba and 6 Os. Through its 6 O, Os1 shares faces with 2 Ba, edges with 2 Ba, and corners with 2 Ir and 4 Os (Os–O–Os 134 to 146°). Through its 6 O, Os2 shares a face with 1 Ba, edges with 2 Ba, and corners with 2 Ba, 2 Ir and 4 Os (Os–O–Os 134 to 146°).", "Any gap is under 0.05 eV, as the valence and conduction bands touch or nearly do.", "With spin–orbit coupling any gap is at most 0.02 eV."]}, "run_times": {"relaxation_and_ground_state": ["The learned potential PET-MAD, first guess at the structure, which DFT may not use (18 atoms): 10 s on 4 vCPUs (Intel Xeon).", "Our DFT code, r²SCAN single point, 9 runs (spin-polarised): from 31 s (18 atoms, 50 k-points) to 4.4 min (36 atoms, 32 k-points, light settings) on 4 vCPUs (Intel Xeon), summing to 26 min.", "Our DFT code, r²SCAN single point, 2 runs (spin-polarised, light settings): 2.8 min (18 atoms, 4×4×4 k-mesh) and 3.2 min (36 atoms, 64 k-points) on 16 vCPUs (Intel Xeon).", "Our DFT code, r²SCAN relaxation, 8 runs (spin-polarised): from 12 s (18 atoms, 4×4×4 k-mesh, 5 steps) to 7.6 min (36 atoms, 72 k-points, 21 steps) on 16 vCPUs (Intel Xeon), summing to 20 min.", "Our DFT code, r²SCAN single point, 8 runs (18 atoms): from 16 s (50 k-points, spin-polarised) to 68 s (5×5×5 k-mesh, spin-polarised, light settings) on 4 vCPUs (Intel Xeon), summing to 5.7 min.", "Our DFT code, r²SCAN single point, 16 runs (spin-polarised): from 9 s (18 atoms, 5×5×5 k-mesh, light settings) to 2.3 min (36 atoms, 200 k-points) on 16 vCPUs, summing to 12 min.", "Our DFT code, r²SCAN single point, 8 runs (spin-polarised): from 39 s (18 atoms, 4×4×4 k-mesh, light settings) to 4.9 min (36 atoms, 32 k-points, light settings) on 4 vCPUs (Intel Xeon), summing to 19 min.", "Our DFT code, r²SCAN single point, 5 runs (36 atoms, spin-polarised): from 2.5 min (192 k-points) to 6.1 min (480 k-points) on 16 vCPUs (Intel Xeon), summing to 22 min.", "Our DFT code, r²SCAN relaxation, 2 runs (36 atoms, spin-polarised): 2.1 min (75 k-points, 3 steps) and 2.5 min (72 k-points, 7 steps) on 16 vCPUs (Intel Xeon).", "Our DFT code, r²SCAN relaxation (18 atoms, 144 k-points, spin-polarised, 14 steps): 13 min on 4 vCPUs (Intel Xeon).", "Our DFT code, r²SCAN single point with band energies, 2 runs (36 atoms, 192 k-points, spin-polarised): 2.6 min (bands at 15 k-points) and 6.2 min (bands at 162 k-points) on 16 vCPUs (Intel Xeon).", "Our DFT code, r²SCAN single point with density of states (36 atoms, 32 k-points, 256-point k-mesh for the density of states, spin-polarised): 2.0 min on 16 vCPUs (Intel Xeon).", "Our DFT code, r²SCAN+SOC single point with density of states (36 atoms, 32 k-points, 256-point k-mesh for the density of states): 33 min on 16 vCPUs (Intel Xeon).", "Our DFT code, r²SCAN+SOC single point with band energies (36 atoms, 32 k-points, bands at 13 k-points): 14 min on 16 vCPUs (Intel Xeon).", "Together these used 37 vCPU-hours."]}}